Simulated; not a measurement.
{"material": "amorphous SiO₂/largely crystalline HfO₂ with an oxide layer of 50% Hg and 50% Yb", "family": "dipole layers between amorphous silica and largely crystalline hafnia", "design": {"dopant": "Yb", "codopant": "Hg", "share": 50}, "added_cations_1e14_per_cm2": {"Hg": 3.63, "Yb": 3.63}, "method": "Learned potentials made this structure. NEP89 quenched the two films, and PET-MAD relaxed them, and then, with every mass set to 25 u, melted the middle of the stack at 5000 K, held it at 3200 K for 4.5 ps, cooled it to 1400 K in 9 ps and then to 100 K, and relaxed it. r²SCAN in VASP at 420 eV (PAW, Γ point, dipole correction) then relaxed it for up to 12 steps, towards 0.12 eV/Å. Atoms tagged 0 stayed where the potentials put them, and those tagged 2 moved as one body. A threshold shift is the vacuum step of a blank, which is the same stack with a layer of HfO₂, less this stack's. The learned potential is poor for open 4f shells, so it melted Lu in place of Yb, and only the DFT relaxation tells the two apart. There Yb is trivalent, with its 4f electrons held in the core, so their levels are left out of the gap. Our DFT code has no PAW file of Eu, Gd or Yb with 4f in the core, so VASP calculated these cells. The undoped ones are our DFT code's.", "check_against_measurements": "This method missed its check: for six elements, differences between mean shifts were 0.32 V off, where 0.25 was allowed and predicting no change gives 0.44. That supports a large change's direction, and not its size. The other quantities are unchecked. No measured shift was compared for Hg. No measured shift was compared for Yb.", "limits": "There is no silicon channel, gate metal or fixed charge, and the layer was put at the interface by hand. The potentials have no explicit long-range electrostatics. PET-MAD's energies favour large dipoles more than r²SCAN's do, so it probably exaggerates differences between layers. The slab's free faces can set its gap. The melt's height is fixed by an assumed volume for each oxide, which the added thickness mostly repeats.", "note": "This is one small glass. Its step scatters from glass to glass by 0.6 to 1.2 V, depending on the layer, so only the mean of many is a prediction. A state's shares are of its weight inside VASP's PAW spheres, and another division would give other shares.", "zero_of_the_shifts": "The blank only adds HfO₂ to HfO₂, which should shift nothing, yet its vacuum step lies 0.26 ± 0.05 V from that of the stack with no layer, for an unknown cause. So the zero of these shifts is unsure by about that much, and those from the blank were mostly more negative than the measured ones.", "left_out_of_the_mean_because": "the gap was under 0.2 eV", "r2SCAN": {"vacuum_step_hafnia_less_silica_eV": -1.466, "slab_gap_eV": 0.016, "highest_filled_state_shares": {"O": 0.94, "Si": 0.0, "Hf": 0.01, "Yb": 0.02, "Hg": 0.02}, "lowest_empty_state_shares": {"O": 0.94, "Si": 0.0, "Hf": 0.03, "Yb": 0.02, "Hg": 0.01}, "threshold_shift_V": 0.321, "largest_force_left_eV_per_angstrom": 0.563, "dopants": {"Hg": {"effective_coordination_number": 2.41, "oxygen_bond_angstrom": 2.235, "share_of_its_oxygens_on_Si": 0.5, "share_of_its_oxygens_on_Hf": 0.5}, "Yb": {"effective_coordination_number": 5.4, "oxygen_bond_angstrom": 2.229, "share_of_its_oxygens_on_Si": 0.58, "share_of_its_oxygens_on_Hf": 0.68}}, "Si_O_Si_bridges": 41, "oxygens_on_one_Si": 15, "O_O_bonds": 0}, "structure_from_the_learned_potentials": {"cell_angstrom": [10.5, 10.5, 29.0], "elements": "O O O O O O O O O Si O O Si Si O Si Si Si O O O O O O O Si O O O O O Si O O O O O O O O O O Si Si Si O Si O O O Si O O O Si Si O O Si Si Si O Si O Si Si O O Si O Si Si O Hf O O Hf Hf Hf O O Hf Hf O O O O Hf O O O O Hf Hf Hf Hf Hf O O O O Hf Hf O O O Hf O Hf O O O Hf Hf O O Hf O O Hf O Hf O O O Hf Hf O O O O O O Hf O O O O O O O O O O O Yb O Yb O Yb O O O Yb O Hg O Hg Hg Hg O O", "tags": "011011101101010001010010001001110010000111001101111111010001000001001111211122121221111211221111112221122222122211212222221212211111221222121111111111111111111111", "positions_angstrom": [[2.528, 2.356, 7.753], [2.232, 8.197, 10.841], [9.837, 0.748, 10.373], [9.384, 2.866, 5.48], [4.155, 4.433, 14.1], [0.422, 6.47, 11.947], [10.266, 3.241, 11.679], [5.701, 1.542, 8.138], [3.948, 2.002, 9.894], [2.369, 8.749, 9.323], [9.777, 0.232, 5.75], [10.225, 8.609, 10.504], [1.121, 2.605, 8.527], [10.411, 1.639, 11.642], [4.651, 5.591, 5.21], [5.046, 5.304, 8.364], [5.757, 1.38, 6.525], [10.313, 9.948, 9.557], [10.267, 6.33, 7.566], [5.788, 0.854, 15.335], [6.161, 8.542, 7.868], [0.676, 4.146, 8.37], [1.42, 1.16, 12.103], [8.3, 8.687, 6.198], [2.06, 7.514, 8.351], [2.782, 2.344, 6.134], [3.67, 8.882, 13.182], [6.246, 7.569, 5.425], [6.214, 5.723, 7.333], [0.704, 8.912, 12.971], [1.386, 10.017, 9.115], [0.806, 8.029, 11.672], [2.756, 3.814, 5.446], [6.211, 10.37, 6.051], [8.044, 2.9, 18.505], [10.495, 1.789, 7.685], [9.468, 9.701, 8.204], [2.093, 6.323, 6.041], [4.251, 1.66, 5.912], [3.84, 9.192, 8.847], [1.489, 2.175, 10.03], [5.377, 8.868, 10.766], [6.706, 8.83, 6.371], [8.045, 3.649, 6.066], [4.588, 9.595, 12.104], [8.372, 4.662, 13.164], [3.29, 5.213, 6.029], [6.257, 8.745, 15.684], [6.546, 2.105, 10.634], [4.907, 6.695, 9.272], [2.826, 1.785, 11.072], [5.504, 4.05, 9.244], [0.202, 2.786, 16.861], [8.047, 10.214, 14.495], [1.117, 7.121, 7.08], [6.513, 7.259, 16.348], [1.428, 1.684, 5.485], [7.371, 4.934, 5.238], [9.78, 4.975, 8.332], [3.12, 3.331, 13.581], [6.162, 5.963, 5.727], [6.855, 2.518, 6.09], [9.676, 9.382, 6.634], [8.59, 4.231, 7.506], [10.389, 1.69, 6.054], [5.158, 8.317, 9.181], [3.717, 4.89, 7.559], [0.492, 8.458, 6.388], [6.439, 10.035, 14.699], [9.175, 5.157, 9.795], [5.43, 2.418, 9.504], [9.099, 0.986, 14.381], [3.54, 9.098, 23.79], [3.854, 1.423, 16.215], [10.197, 5.068, 20.049], [9.302, 1.195, 12.788], [1.791, 2.697, 23.359], [1.792, 7.946, 23.357], [1.977, 5.838, 19.084], [7.043, 6.657, 23.726], [7.169, 0.327, 20.108], [3.54, 5.282, 22.259], [5.292, 7.945, 23.358], [0.237, 1.603, 19.174], [6.361, 6.171, 15.149], [5.526, 1.17, 17.731], [5.359, 6.79, 17.453], [0.045, 0.032, 22.259], [1.659, 3.809, 19.013], [7.955, 6.832, 16.98], [0.039, 3.848, 23.783], [5.29, 9.412, 21.97], [2.295, 2.053, 19.663], [5.235, 0.474, 19.562], [1.562, 8.993, 19.431], [7.272, 1.937, 16.88], [5.048, 7.13, 19.469], [10.17, 5.331, 14.839], [0.042, 6.658, 23.726], [3.543, 1.408, 23.732], [1.792, 4.161, 21.968], [8.926, 10.282, 19.202], [0.714, 0.787, 16.9], [8.794, 9.416, 21.966], [1.794, 1.435, 21.778], [8.795, 6.687, 21.772], [8.791, 2.695, 23.352], [0.042, 9.099, 23.784], [9.979, 3.441, 18.723], [7.039, 3.846, 23.779], [5.288, 1.433, 21.772], [7.043, 1.406, 23.723], [10.451, 4.8, 12.935], [8.977, 6.521, 18.931], [5.291, 6.684, 21.774], [8.771, 0.554, 17.364], [5.29, 2.696, 23.353], [8.791, 4.164, 21.965], [8.797, 1.436, 21.77], [0.041, 5.281, 22.257], [1.794, 6.683, 21.774], [7.042, 0.03, 22.257], [0.065, 9.941, 20.33], [3.542, 3.849, 23.785], [0.044, 0.592, 14.972], [7.04, 5.281, 22.257], [3.542, 0.031, 22.263], [8.476, 8.421, 19.066], [6.455, 3.76, 16.457], [0.577, 9.578, 17.867], [2.537, 1.206, 17.898], [3.26, 0.025, 20.14], [1.794, 9.41, 21.966], [8.793, 7.948, 23.354], [5.42, 9.001, 19.248], [3.541, 6.656, 23.729], [0.042, 1.407, 23.729], [5.289, 4.163, 21.963], [2.406, 0.078, 15.803], [7.042, 9.097, 23.783], [2.469, 5.764, 17.189], [9.73, 5.128, 17.525], [0.492, 7.29, 19.175], [4.282, 2.485, 19.63], [3.341, 3.287, 16.444], [1.201, 4.449, 16.076], [3.143, 3.113, 11.976], [8.162, 4.963, 15.528], [3.328, 1.834, 14.225], [4.648, 4.939, 16.047], [3.676, 0.39, 11.694], [8.382, 2.255, 15.135], [3.74, 5.458, 20.089], [2.112, 10.306, 13.694], [5.978, 9.889, 13.083], [7.64, 8.606, 12.257], [6.968, 5.737, 19.786], [7.4, 3.421, 11.88], [5.828, 3.901, 19.388], [8.424, 6.693, 10.843], [1.589, 3.912, 13.934], [3.099, 7.692, 19.208]]}, "structure_after_r2SCAN": {"cell_angstrom": [10.5, 10.5, 29.0], "elements": "O O O O O O O O O Si O O Si Si O Si Si Si O O O O O O O Si O O O O O Si O O O O O O O O O O Si Si Si O Si O O O Si O O O Si Si O O Si Si Si O Si O Si Si O O Si O Si Si O Hf O O Hf Hf Hf O O Hf Hf O O O O Hf O O O O Hf Hf Hf Hf Hf O O O O Hf Hf O O O Hf O Hf O O O Hf Hf O O Hf O O Hf O Hf O O O Hf Hf O O O O O O Hf O O O O O O O O O O O Yb O Yb O Yb O O O Yb O Hg O Hg Hg Hg O O", "tags": "011011101101010001010010001001110010000111001101111111010001000001001111211122121221111211221111112221122222122211212222221212211111221222121111111111111111111111", "positions_angstrom": [[2.528, 2.356, 7.753], [2.277, 8.203, 10.836], [9.885, 0.736, 10.329], [9.384, 2.866, 5.48], [4.133, 4.518, 14.003], [0.495, 6.439, 11.916], [10.32, 3.21, 11.64], [5.701, 1.542, 8.138], [3.996, 1.876, 9.886], [2.407, 8.74, 9.309], [9.777, 0.232, 5.75], [10.273, 8.588, 10.476], [1.121, 2.605, 8.527], [10.5, 1.618, 11.568], [4.651, 5.591, 5.21], [5.046, 5.304, 8.364], [5.757, 1.38, 6.525], [10.351, 9.925, 9.523], [10.267, 6.33, 7.566], [5.947, 0.879, 15.223], [6.161, 8.542, 7.868], [0.676, 4.146, 8.37], [1.505, 1.116, 12.061], [8.3, 8.687, 6.198], [2.06, 7.514, 8.351], [2.782, 2.344, 6.134], [3.759, 8.82, 13.052], [6.246, 7.569, 5.425], [6.214, 5.723, 7.333], [0.717, 8.902, 12.935], [1.425, 10.015, 9.101], [0.851, 8.001, 11.636], [2.756, 3.814, 5.446], [6.211, 10.37, 6.051], [8.189, 2.87, 18.36], [10.495, 1.789, 7.685], [9.468, 9.701, 8.204], [2.093, 6.323, 6.041], [4.251, 1.66, 5.912], [3.878, 9.181, 8.863], [1.526, 2.156, 10.022], [5.505, 8.849, 10.722], [6.706, 8.83, 6.371], [8.045, 3.649, 6.066], [4.761, 9.556, 12.034], [8.458, 4.603, 13.185], [3.29, 5.213, 6.029], [6.378, 8.774, 15.618], [6.573, 2.103, 10.609], [4.922, 6.677, 9.287], [2.851, 1.735, 11.061], [5.47, 4.034, 9.254], [0.351, 2.841, 16.726], [8.184, 10.153, 14.372], [1.117, 7.121, 7.08], [6.644, 7.299, 16.278], [1.428, 1.684, 5.485], [7.371, 4.934, 5.238], [9.78, 4.975, 8.332], [3.153, 3.342, 13.488], [6.162, 5.963, 5.727], [6.855, 2.518, 6.09], [9.676, 9.382, 6.634], [8.59, 4.231, 7.506], [10.389, 1.69, 6.054], [5.196, 8.292, 9.167], [3.717, 4.89, 7.559], [0.492, 8.458, 6.388], [6.549, 10.03, 14.591], [9.147, 5.113, 9.807], [5.457, 2.411, 9.48], [9.237, 0.946, 14.306], [3.661, 9.205, 23.65], [4.006, 1.432, 16.064], [10.342, 5.155, 19.903], [9.413, 1.129, 12.717], [1.912, 2.804, 23.22], [1.913, 8.053, 23.217], [2.092, 5.872, 18.978], [7.164, 6.764, 23.586], [7.251, 0.385, 19.986], [3.662, 5.389, 22.119], [5.413, 8.052, 23.218], [0.368, 1.634, 18.972], [6.514, 6.19, 15.089], [5.631, 1.185, 17.594], [5.463, 6.814, 17.348], [0.166, 0.139, 22.119], [1.757, 3.858, 18.898], [8.08, 6.905, 16.934], [0.16, 3.954, 23.643], [5.411, 9.519, 21.83], [2.434, 2.109, 19.523], [5.345, 0.497, 19.418], [1.732, 8.985, 19.448], [7.374, 1.932, 16.746], [5.187, 7.172, 19.37], [10.291, 5.407, 14.754], [0.163, 6.765, 23.586], [3.664, 1.514, 23.592], [1.913, 4.268, 21.828], [9.03, 10.41, 19.141], [0.876, 0.825, 16.822], [8.915, 9.523, 21.826], [1.915, 1.542, 21.638], [8.916, 6.794, 21.632], [8.912, 2.802, 23.212], [0.163, 9.206, 23.644], [10.105, 3.494, 18.558], [7.16, 3.953, 23.639], [5.409, 1.54, 21.632], [7.164, 1.513, 23.583], [10.499, 4.785, 12.876], [9.104, 6.619, 18.817], [5.412, 6.791, 21.634], [8.938, 0.561, 17.253], [5.411, 2.803, 23.213], [8.912, 4.271, 21.825], [8.918, 1.543, 21.63], [0.162, 5.388, 22.118], [1.915, 6.79, 21.634], [7.163, 0.137, 22.117], [0.192, 10.05, 20.178], [3.663, 3.956, 23.645], [0.189, 0.567, 14.9], [7.162, 5.388, 22.117], [3.663, 0.138, 22.123], [8.677, 8.528, 18.97], [6.538, 3.743, 16.333], [1.046, 9.626, 17.773], [2.69, 1.432, 17.695], [3.355, 0.101, 19.983], [1.915, 9.517, 21.826], [8.914, 8.055, 23.214], [5.518, 9.039, 19.095], [3.662, 6.763, 23.589], [0.163, 1.514, 23.589], [5.41, 4.27, 21.823], [2.615, 0.072, 15.717], [7.163, 9.204, 23.643], [2.648, 5.762, 17.098], [9.808, 5.154, 17.395], [0.62, 7.328, 19.022], [4.398, 2.53, 19.484], [3.473, 3.353, 16.175], [1.323, 4.507, 15.95], [3.214, 3.108, 11.895], [8.306, 4.98, 15.472], [3.459, 1.85, 14.12], [4.764, 5.078, 15.924], [3.8, 0.368, 11.69], [8.491, 2.198, 15.041], [3.858, 5.495, 19.958], [2.208, 10.244, 13.629], [6.062, 9.868, 13.034], [8.182, 8.754, 12.377], [7.097, 5.83, 19.688], [7.436, 3.386, 11.9], [5.962, 3.952, 19.245], [8.383, 6.74, 10.771], [1.614, 3.846, 13.852], [3.239, 7.709, 19.145]]}, "run_times": ["melt and quench of 2 cells with the learned potential PET-MAD, 64 runs (162 atoms): 2,066 to 5,110 s each on 4 vCPUs (AMD EPYC, Intel Xeon).", "r²SCAN relaxation in VASP, 114 runs (162 atoms): 1,235 to 19,064 s each on 16 vCPUs (AMD EPYC, Intel Xeon).", "HSE06 single point in VASP, 3 runs (162 atoms): 1,603 to 1,974 s each on 16 vCPUs (AMD EPYC)."]}